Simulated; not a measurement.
{"formula": "Ti8V2Co", "space_group": "C2/m", "property": "altermagnetism and spin splitting", "method": {"name": "r²SCAN", "program": "dft", "known_error": "Its classing of a given order agreed with a second analysis for all 137 antiferromagnets in our tests, so it is as sure as the calculated order and structure."}, "notes": ["The remaining notes are on the crystal's structure and ground state.", "r²SCAN puts the magnetic metals Cr, Fe and Co too low in energy beside many of their compounds, so one that has been made can seem unstable, most of all where that element is among its competing phases.", "r²SCAN can give a metal moments that are too large, or that the real one lacks, and can choose the wrong order."], "values": {"is_altermagnet": false, "largest_spin_moment_within_a_sphere_μB": 1.78}, "structure": {"cell": {"a": 14.872, "b": 4.46, "c": 5.291, "beta": 90.96}, "sites": [["Ti", "4i", 0.0837, 0, 0.4142], ["Ti", "4i", 0.1705, 0, 0.9021], ["Ti", "4i", 0.3526, 0, 0.7906], ["Ti", "4i", 0.4549, 0, 0.2663], ["V", "4i", 0.2694, 0, 0.3498], ["Co", "2a", 0, 0, 0]], "relaxed_in": "r²SCAN", "starting_structure": "a calculated one from the Alexandria database"}, "ground_state": {"method": "r²SCAN", "program": "dft", "energy_above_hull_meV_per_atom": 41, "magnetic_order": "antiferromagnetic"}, "notes_on_the_results": {"notes": ["In the calculated order, spins are opposed in all of the V–V pairs at 2.80 Å. The real crystal's pattern can be another.", "It isn't an altermagnet, since a translation takes one spin's atoms to the other's, which makes the two spins' bands the same at every k-point. None of the orders that were searched is one."]}}